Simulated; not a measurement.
{"formula": "LiPdGa2", "space_group": "Fm-3m", "property": "orbital make-up of the electronic states", "method": {"name": "r²SCAN, with Löwdin's projections of the states", "program": "our DFT code", "known_error": "In our tests on 61 crystals, our DFT code and VASP agreed within 0.05 eV on a centre and 1 point on a share nine times in ten, but another choice of orbitals often changes a share by 10 to 60% of itself, and typically moves a centre by 0.1 eV, or by 0.3 for an early metal's d and 0.7 for a metal's p."}, "notes": ["Our DFT code projects the states on free atoms' orbitals, made orthogonal by Löwdin's method, and our own script averages over energy, so counts and shares are approximate.", "A shell's centre is the mean energy of the middle 80% of its filled states, over all its element's atoms, and its marks are the means around their 10% and 90% points. Its count includes its share of the bonds, so a formally empty shell has one too.", "Energies are from the Fermi level, and states are counted down to −12 eV, or −17 for Ga 4s and Ga 4p. A shell may have gaps between its marks, so its centre is a mean and needn't be a level. Weight in a distant band can pull a mark far out, and the centre too.", "Densities of states are of both spins, and are converged to about 5%, except beside narrow peaks and in dips. Those at the Fermi level are averaged over about 0.1 eV, so beside a steep edge they take in its tail.", "The rest of the states lies in shells that aren't named, such as most elements' outer s, or in no orbital, as between the atoms. Most metals' empty p shells aren't projected on, so their neighbours' counts and shares take in part of that weight."], "values": {"filled_shells": {"Pd 4d": {"electrons_per_atom": 9.2, "centre_eV": -3.96, "lower_mark_eV": -5.6, "upper_mark_eV": -2.4}, "Ga 4s": {"electrons_per_atom": 1.1, "centre_eV": -6.91, "lower_mark_eV": -9.5, "upper_mark_eV": -1.6}, "Ga 4p": {"electrons_per_atom": 2.3, "centre_eV": -3.65, "lower_mark_eV": -7.9, "upper_mark_eV": -0.7}}, "states_at_the_fermi_level_per_eV_per_atom": 0.2, "mean_states_per_eV_per_atom_in_ranges_from_the_fermi_level": {"−1.5 to 0 eV": 0.29, "−0.3 to 0 eV": 0.21, "0 to 0.3 eV": 0.22, "0 to 1.5 eV": 0.24}, "shares_at_the_fermi_level_percent": {"Ga 4p": 70, "Pd 4d": 14, "Ga 4s": 9, "the rest": 7}, "states_at_the_fermi_level_per_eV_per_atom_of_its_element": {"Pd 4d": 0.12, "Ga 4s": 0.035, "Ga 4p": 0.28}}, "structure": {"cell": {"a": 6.107}, "sites": [["Li", "4a", 0, 0, 0], ["Pd", "4b", 0.5, 0.5, 0.5], ["Ga", "8c", 0.25, 0.25, 0.25]], "relaxed_in": "r²SCAN", "starting_structure": "a measured one from the Crystallography Open Database"}, "ground_state": {"method": "r²SCAN", "program": "our DFT code", "energy_above_hull_meV_per_atom": 8, "magnetic_order": "none"}, "notes_on_the_results": {"notes": ["Within 1.5 eV of the Fermi level the density of states, per eV and atom and averaged over about 0.1 eV, is highest (0.36) at the lower end of that range. Within 1.5 eV of the Fermi level it is lowest (0.20) at −0.05 eV."]}, "run_times": {"this_property": ["Our DFT code, r²SCAN single point with density of states (4 atoms, 10×10×10 k-mesh, 19×19×19 k-mesh for the density of states): 8 s on 4 vCPUs (AMD EPYC)."]}}